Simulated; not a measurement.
{"title": "Later ligand exchange, on β-Si₃N₄(0001) with 6.0 NH₂ and 6.0 NH per nm²: first Zr(NMe₂)₄ binds at N–H and loses NMe₂ as HNMe₂; and in this step the grafted group loses NMe₂ as HNMe₂ to another N–H", "sort": "later ligand exchange", "process": "Steps of this sort occur in a precursor's half-cycle of atomic layer deposition. These molecules and this surface are one of many combinations that were calculated for comparison, and need not be a working process.", "equation": "N–H* + N–Zr(NMe₂)₃* → (N)₂Zr(NMe₂)₂* + HNMe₂", "notation": "A star marks what is bound to the surface. The atoms before a grafted atom count the surface's hydrogens that its ligands have taken, and it may be bonded to more. NMe₂ is dimethylamido.", "surface": "β-Si₃N₄(0001) with 6.0 NH₂ and 6.0 NH per nm², carrying the product of N–H* + Zr(NMe₂)₄ → N–Zr(NMe₂)₃* + HNMe₂. Its Zr atom is bonded to one NH and one NH₂ of the face's own", "molecules": ["Zr(NMe₂)₄, tetrakis(dimethylamido)zirconium (TDMAZ)", "HNMe₂, dimethylamine"], "series": [{"series": "on several surfaces: first Zr(NMe₂)₄ binds at X–H and loses NMe₂ as HNMe₂; and in this step the grafted group loses NMe₂ as HNMe₂ to another X–H", "what_changes": "the surface", "here": "β-Si₃N₄(0001) with 6.0 NH₂ and 6.0 NH per nm²"}, {"series": "on β-Si₃N₄(0001) with 6.0 NH₂ and 6.0 NH per nm²: first M(NMe₂)₄ binds at N–H and loses NMe₂ as HNMe₂; and in this step the grafted group loses NMe₂ as HNMe₂ to another N–H", "what_changes": "the central atom M", "here": "Zr"}, {"series": "on β-Si₃N₄(0001) with 6.0 NH₂ and 6.0 NH per nm²: first ZrL₄ binds at N–H and loses L as HL; and in this step the grafted group loses L as HL to another N–H", "what_changes": "the ligand L", "here": "NMe₂"}, {"series": "on β-Si₃N₄(0001) with 6.0 NH₂ and 6.0 NH per nm²: first a precursor of Zr binds at N–H and loses NMe₂ as HNMe₂; and in this step the grafted group loses NMe₂ as HNMe₂ to another N–H", "what_changes": "the rest of the precursor", "here": "Zr(NMe₂)₄"}, {"series": "on β-Si₃N₄(0001) with 6.0 NH₂ and 6.0 NH per nm²: Zr(NMe₂)₄ loses one NMe₂ after another, the first as it arrives from the gas", "what_changes": "the number of ligands already lost", "here": 1}], "method": {"slab": "The slab was cut from the bulk crystal, with five atomic planes. Its lowest layers are held at the bulk's places, and their cut bonds are capped with H. Its top was annealed with the learned potential PET-MAD-S 1.6, and r²SCAN+rVV10 then chose among several forms. The cell has r²SCAN+rVV10's own lattice constants. The crystal's own narrow channels run straight through the slab, to its held back. For this record DFT relaxed all but the 60 held atoms of the slab's 186 (ZrSi₄₅C₆H₆₂N₇₂), in a periodic cell of 13.16 by 13.16 Å at 120° (1.50 nm²) that is 25 Å high. Any DFT that went into making the slab beforehand, as for its lattice constants, was done in our DFT code, another plane-wave PAW code.", "dft": "Plane-wave PAW DFT in VASP 6.6.1, with a cutoff of 500 eV, the Γ point alone, Gaussian smearing of 0.01 eV and a dipole correction. Each gas is one molecule in a box, at the same cutoff. The PAW datasets are VASP's C_GW_new, H_GW, N_GW_new, Si and Zr_sv_GW, whose projectors are applied in real space on slabs. Structures were converged on r²SCAN+rVV10's own forces, to 0.03 eV/Å unless a doubt says otherwise, by our optimiser, in which a learned potential only chooses the next point. Each energy is then a single point from a fresh start, with its total moment held at a whole number. Where a closed shell on a slab had orbitals that polarise easily, or a narrow gap, a start with opposed moments was tried too, and a triplet if that won, if the gap was narrow or, in r²SCAN+rVV10, if one atom had filled and empty levels close together. A molecule with a small gap was tried at other total moments. Other methods began from r²SCAN+rVV10's moments, and on a slab kept an open shell's total. The lowest state is given, and that search can miss a lower one. The values in HSE06-D3(BJ), rev-vdW-DF2 and RPBE are such single points on r²SCAN+rVV10's structures, and not those methods' own minima or saddles. RPBE has no dispersion term, so can put a state that dispersion binds, as it does a large adsorbed molecule, far too high. Short launches in RPBE start each run, seed its spins, and print the charges of r²SCAN+rVV10's orbitals, which they then hold still. Their energies and forces, of which VASP can warn, aren't used.", "search": "Paths were searched with the potential PET-MAD (PET-MAD-S 1.6, learned from r²SCAN without spin), with D3(BJ) added. From 18 choices of reacting atoms it relaxed 224 poses with the bonds half made, tried to climb from 32 of them to saddles, and drove the bonds from 20 other starts, and found 41 paths, repeats included. The choices were of these sorts: at an NH₂ bonded to one Si and one Zr, with that group's own hydrogen; at an NH bonded to two Si, with that group's own hydrogen; at an NH₂ bonded to one Si, with that group's own hydrogen; at an NH bonded to two Si, with the proton of a neighbour, an NH₂ bonded to one Si; at an NH₂ bonded to one Si and one Zr, with the proton of a neighbour, an NH bonded to two Si. A second learned potential made 175 further searches for saddles. The path that is given began as the second potential's proposal. 7 of the lowest paths were then tried in DFT. The record gives one that runs downhill from the gas if there is one, and otherwise the lowest, preferring those without side reactions. Each saddle has a negative curvature in DFT, and was followed down on both sides. A lower path, or another reaction altogether, may exist.", "clusters": "A value “on a cluster” is the slab's in HSE06-D3(BJ), plus the named method's less HSE06-D3(BJ)'s on C2H23N9Si3Zr, which is cut from each structure around the reacting atoms, with H on its 11 cut bonds. A gas is its own cluster. Those runs are PySCF's, all-electron and scalar-relativistic (X2C), with density fitting and no counterpoise correction. The functionals are in x2c-TZVPPall with added diffuse functions, and the VV10 and rVV10 terms are evaluated on densities that were converged without them. Whatever the cluster leaves out, such as most of a molecule's binding by dispersion, stays the hybrid's. As a test of the cut, the change from r²SCAN+rVV10 to HSE06-D3(BJ) in the barrier differs by 0.00 eV between cluster and slab, or 0% of that value. In six other cases, ωB97M-V's values on a cluster lay a mean 0.07 eV (6%) from its values on the whole slab in our DFT code, mostly binding more, and 0.19 eV (25%) for one adsorption.", "zero_point_terms": "They are harmonic, from the vibrations of 12 atoms at and around the reacting bonds, with all the others held. Each is for r²SCAN+rVV10's own states, and needn't suit a method whose value is between others. None is given for a value whose free molecule isn't wholly among those atoms. DFT's are from central differences of 0.03 Å, which soften the turning of an X–H, so that a free H₂'s or HF's reads up to about 200i cm⁻¹. "}, "known_errors": ["This sort of step missed our check against measurements. Against 4 measured apparent activation energies, of silanes with silica's OH and of water with Al–CH₃, with zero-point terms added, r²SCAN+rVV10 was off by 0.27 eV on average (31% of their mean size), and too low in 2. On the same structures the error was 0.26 eV (30%) in HSE06-D3(BJ), 0.28 eV (33%) in rev-vdW-DF2, 0.48 eV (56%) in RPBE. Of 5 differences over 0.3 eV between those cases, r²SCAN+rVV10 had the right sign in 3, and was off by 0.45 eV (55%) on average. One reference was measured in supercritical CO₂, and one is our slope through two measured rates. No barrier of a metal precursor, or on a nitride, was checked. As a rough test of energies, one molecule's ligand exchanges in r²SCAN+rVV10 released this share of a whole cycle's measured heat, which includes the film's condensation: 72% for Al₂O₃. These checks, and any counts of repeated searches, are from calculations in our DFT code, another code. On our DFT code's structures for 81 cases, VASP's barriers and energies differed from that code's by a mean 0.016 eV in r²SCAN+rVV10 (1.4% of their mean size), by 0.009 eV or less in HSE06-D3(BJ) and RPBE (under 1%), and by 0.031 eV in rev-vdW-DF2 (3%). In the 38 quickest of 64 cases that were repeated whole, r²SCAN+rVV10's values differed by a median 0.013 eV (1%). But three of those searches ended with another path or site, and had values up to fourfold, or 1.5 eV, apart.", "In 97 random steps of this kind, searched with one potential, a second search with twice the tries found a path more than 0.1 eV lower, or one with no barrier, in 16, where barriers averaged 0.9 eV. Three slower ones hadn't ended, and neither search can find a mechanism that wasn't among its routes.", "In our DFT code, a finer k-mesh moved barriers and reaction energies by under 0.01 eV on average (under 1%), and by 0.17 eV at most.", "Energies are electronic ones, extrapolated to no smearing, with no zero-point, thermal or entropy terms and no spin–orbit coupling. They hold for this slab and coverage, and the slab's size wasn't varied for this case."], "doubts": ["Some of these results are doubtful; see the notes after them."], "reacting_bonds": {"site_and_mechanism": "at an NH₂ bonded to one Si, with that group's own hydrogen", "bonds_to_form": ["H146–N170", "Zr159–N142"], "bonds_to_break": ["N142–H146"], "bonds_free_to_break_or_stay": ["Zr159–N170"]}, "outcome": "One saddle was found on the path. The path's largest rise is from the path's end to the products apart.", "values": [{"quantity": "barrier", "definition": "The energy of the saddle less that of the surface before the step.", "eV": {"r²SCAN+rVV10": 0.65, "HSE06-D3(BJ)": 0.7, "rev-vdW-DF2": 0.62, "RPBE": 0.78, "ωB97M-V on a cluster": 0.78}, "agreement": "The slab's 3 methods with dispersion span 0.08 eV, or 12% of r²SCAN+rVV10's value.", "zero_point_term_to_add_eV": {"r²SCAN+rVV10": -0.13}}, {"quantity": "reverse barrier", "definition": "The energy of the saddle less that of the path's end.", "eV": {"r²SCAN+rVV10": 0.66, "HSE06-D3(BJ)": 0.69, "rev-vdW-DF2": 0.62, "RPBE": 0.69, "ωB97M-V on a cluster": 0.87}, "agreement": "The slab's 3 methods with dispersion span 0.07 eV, or 11% of r²SCAN+rVV10's value.", "zero_point_term_to_add_eV": {"r²SCAN+rVV10": -0.16}}, {"quantity": "largest rise", "definition": "Each method's own largest rise from one state to a later one, between the reactants and the products, among the states that it calculated. In r²SCAN+rVV10 it's from the path's end to the products apart.", "eV": {"r²SCAN+rVV10": 0.74, "HSE06-D3(BJ)": 0.7, "rev-vdW-DF2": 0.65, "RPBE": 0.78, "ωB97M-V on a cluster": 0.78}, "agreement": "The slab's 3 methods with dispersion span 0.09 eV, or 12% of r²SCAN+rVV10's value."}, {"quantity": "reaction energy", "definition": "The energy of the products apart less that of the surface before the step. It's negative where the step releases energy. The surface after was relaxed from this path's end, and may not be in its lowest form.", "eV": {"r²SCAN+rVV10": 0.73, "HSE06-D3(BJ)": 0.67, "rev-vdW-DF2": 0.65, "RPBE": -0.18, "ωB97M-V on a cluster": 0.64}, "agreement": "The slab's 3 methods with dispersion agree on the sign, and span 0.08 eV, or 11% of r²SCAN+rVV10's value. RPBE, without dispersion, has the opposite sign to r²SCAN+rVV10."}, {"quantity": "reaction energy to the lowest product found", "definition": "The same equation's energy, to the lowest product of a separate search over sites and conformers, which a learned potential proposed and DFT relaxed. No path to that product was calculated. This case's series take this value. Its route or site, before it relaxed: at an NH₂ bonded to one Si and one Zr, with that group's own hydrogen. In it N133 is bonded to H139, Si85 and Zr159; Zr159 is bonded to N179, N161, N151, N133, N94 and Si85.", "eV": {"r²SCAN+rVV10": 0.45, "HSE06-D3(BJ)": 0.34, "rev-vdW-DF2": 0.35, "RPBE": -0.47}, "agreement": "The slab's 3 methods with dispersion agree on the sign, and span 0.11 eV, or 24% of r²SCAN+rVV10's value. RPBE, without dispersion, has the opposite sign to r²SCAN+rVV10."}, {"quantity": "reaction energy before anything leaves", "definition": "The energy of the path's end less that of the surface before the step.", "eV": {"r²SCAN+rVV10": -0.01, "HSE06-D3(BJ)": 0.01, "rev-vdW-DF2": 0.01, "RPBE": 0.09, "ωB97M-V on a cluster": -0.09}, "agreement": "The slab's 3 methods with dispersion lie on both sides of zero, and span 0.02 eV.", "zero_point_term_to_add_eV": {"r²SCAN+rVV10": 0.02}}, {"quantity": "desorption energy of what leaves", "definition": "The energy of the products apart less that of the path's end. It includes the surface's relaxation afterwards, and no barrier to it was searched for.", "eV": {"r²SCAN+rVV10": 0.74, "HSE06-D3(BJ)": 0.66, "rev-vdW-DF2": 0.64, "RPBE": -0.27, "ωB97M-V on a cluster": 0.73}, "agreement": "The slab's 3 methods with dispersion agree on the sign, and span 0.10 eV, or 14% of r²SCAN+rVV10's value. RPBE, without dispersion, has the opposite sign to r²SCAN+rVV10."}], "rate_constants": {"about": "log₁₀ of rates in s⁻¹ over one saddle at one site, by harmonic transition-state theory. Each takes its method's energies, and r²SCAN+rVV10's quantum vibrations of the atoms that the zero-point terms cover, with those under 50 cm⁻¹ raised to that. The spread is that of the methods with dispersion. It isn't the whole error, since tunnelling, other paths, anharmonic motion and the other atoms' entropy are left out. None is given where a barrier is too low for the theory, or from a molecule that the method binds by under 3kT. They haven't been checked against measurements, and aren't rates of growth or etching.", "tables": [{"of": "From the surface before the step over the saddle.", "rates": [{"celsius": 100, "log10_per_second": {"r²SCAN+rVV10": 5.7, "HSE06-D3(BJ)": 5.0, "rev-vdW-DF2": 6.1, "RPBE": 4.0, "ωB97M-V on a cluster": 4.0}, "spread_in_decades": 2.1}, {"celsius": 200, "log10_per_second": {"r²SCAN+rVV10": 7.3, "HSE06-D3(BJ)": 6.7, "rev-vdW-DF2": 7.5, "RPBE": 5.9, "ωB97M-V on a cluster": 5.9}, "spread_in_decades": 1.6}, {"celsius": 300, "log10_per_second": {"r²SCAN+rVV10": 8.3, "HSE06-D3(BJ)": 7.8, "rev-vdW-DF2": 8.5, "RPBE": 7.1, "ωB97M-V on a cluster": 7.1}, "spread_in_decades": 1.4}, {"celsius": 400, "log10_per_second": {"r²SCAN+rVV10": 9.0, "HSE06-D3(BJ)": 8.6, "rev-vdW-DF2": 9.2, "RPBE": 8.0, "ωB97M-V on a cluster": 8.0}, "spread_in_decades": 1.2}]}, {"of": "Backwards from the path's end over the saddle. The molecule can desorb instead, so this doesn't rank gases by how readily they react.", "rates": [{"celsius": 100, "log10_per_second": {"r²SCAN+rVV10": 6.1, "HSE06-D3(BJ)": 5.7, "rev-vdW-DF2": 6.7, "RPBE": null, "ωB97M-V on a cluster": 3.3}, "spread_in_decades": 3.4}, {"celsius": 200, "log10_per_second": {"r²SCAN+rVV10": 7.6, "HSE06-D3(BJ)": 7.3, "rev-vdW-DF2": 8.1, "RPBE": null, "ωB97M-V on a cluster": 5.4}, "spread_in_decades": 2.7}, {"celsius": 300, "log10_per_second": {"r²SCAN+rVV10": 8.6, "HSE06-D3(BJ)": 8.4, "rev-vdW-DF2": 9.0, "RPBE": null, "ωB97M-V on a cluster": 6.8}, "spread_in_decades": 2.2}, {"celsius": 400, "log10_per_second": {"r²SCAN+rVV10": 9.3, "HSE06-D3(BJ)": 9.1, "rev-vdW-DF2": 9.6, "RPBE": null, "ωB97M-V on a cluster": 7.8}, "spread_in_decades": 1.8}]}]}, "notes": ["HSE06-D3(BJ)'s exact exchange is on VASP's coarser grid (PRECFOCK = Fast). "], "states": {"about": "All of these are r²SCAN+rVV10's, unless a key names another method. An atom's number is its place in the cell, and a bonded neighbour is any atom within about 1.3 times the sum of the covalent radii, which at a saddle can be a mere contact. Energies count from the surface before the step, with any arriving gas far away. An imaginary wavenumber is from DFT's curvature along a direction that the optimiser's model gave, so its size is roughly a lower limit. Stiff vibrations are the harmonic ones above 1300 cm⁻¹, of the atoms around the reacting bonds alone. A slab's gap and edges are those of the whole thin slab at its k-points, surface states and underside included, so they aren't the material's own. Where a molecule has no bound empty level, its LUMO is a state of its box. The dipole is the whole cell's, and is positive where its positive end is on top. Bader's charges are from VASP's smooth valence density, in basins that critic2 found, and in tests lay up to 0.23 e from those of our DFT code (about 6% of Si's, and 10% of H's). ", "in_order": [{"state": "the surface before the step", "is": "a minimum", "energy_eV": 0.0, "lengths_Å": {"H146–N170": 2.13, "Zr159–N142": 3.82, "N142–H146": 1.02, "Zr159–N170": 2.14}, "stiff_vibrations_per_cm": [1530, 3383, 3576], "bonded_neighbours_Å": {"N142": "H148 1.01, H146 1.02, Si88 1.71", "H146": "N142 1.02", "Zr159": "N179 2.08, N161 2.08, N151 2.14, N170 2.14, N133 2.64", "N170": "C171 1.45, C169 1.45, Zr159 2.14"}, "bader_charges_e": {"N142": -1.71, "H146": 0.47, "Zr159": 2.41, "N170": -1.3}, "gap_eV": {"r²SCAN+rVV10": 3.28, "HSE06-D3(BJ)": 3.81}, "band_edges_from_the_vacuum_eV": {"r²SCAN+rVV10": {"highest_filled": -4.29, "lowest_empty": -1.0}, "HSE06-D3(BJ)": {"highest_filled": -4.88, "lowest_empty": -1.06}}, "dipole_e_Å": 0.25}, {"state": "the path's start", "is": "a minimum", "energy_eV": 0.0, "lengths_Å": {"H146–N170": 2.12, "Zr159–N142": 3.84, "N142–H146": 1.02, "Zr159–N170": 2.14}}, {"state": "the saddle", "is": "a saddle", "energy_eV": 0.65, "lengths_Å": {"H146–N170": 1.25, "Zr159–N142": 3.15, "N142–H146": 1.37, "Zr159–N170": 2.37}, "angles_deg": {"N142–H146–N170": 164, "Zr159–N170–H146": 85, "H146–N142–Zr159": 54, "N170–Zr159–N142": 54}, "imaginary_wavenumber_per_cm": 945, "stiff_vibrations_per_cm": [1517, 1624, 3533], "bonded_neighbours_Å": {"N142": "H148 1.01, Si88 1.68", "H146": "N170 1.25", "Zr159": "N179 2.06, N161 2.07, N151 2.14, N170 2.37, N133 2.57, N94 2.68", "N170": "H146 1.25, C171 1.46, C169 1.46, Zr159 2.37"}, "bader_charges_e": {"N142": -1.8, "H146": 0.48, "Zr159": 2.42, "N170": -1.26}, "gap_eV": {"r²SCAN+rVV10": 3.48, "HSE06-D3(BJ)": 4.03}, "dipole_e_Å": 0.43}, {"state": "the path's end", "is": "a minimum", "energy_eV": -0.01, "lengths_Å": {"H146–N170": 1.02, "Zr159–N142": 2.31, "N142–H146": 2.27, "Zr159–N170": 2.68}, "stiff_vibrations_per_cm": [1459, 3392, 3516], "bonded_neighbours_Å": {"N142": "H148 1.01, Si88 1.69, Zr159 2.31", "H146": "N170 1.02", "Zr159": "N161 2.08, N179 2.12, N151 2.17, N142 2.31, N94 2.55, N133 2.61, N170 2.68", "N170": "H146 1.02, C171 1.46, C169 1.47, Zr159 2.68"}, "bader_charges_e": {"N142": -1.83, "H146": 0.43, "Zr159": 2.44, "N170": -1.2}, "gap_eV": {"r²SCAN+rVV10": 3.18, "HSE06-D3(BJ)": 3.72}, "dipole_e_Å": 0.38}, {"state": "the surface after the step", "is": "a minimum", "lengths_Å": {"Zr159–N142": 2.23}, "stiff_vibrations_per_cm": [3544], "bonded_neighbours_Å": {"N142": "H148 1.01, Si88 1.69, Zr159 2.23", "Zr159": "N161 2.08, N179 2.10, N151 2.14, N142 2.23, N94 2.52, N133 2.65"}, "bader_charges_e": {"N142": -1.83, "Zr159": 2.4}, "gap_eV": {"r²SCAN+rVV10": 3.44, "HSE06-D3(BJ)": 3.98}, "band_edges_from_the_vacuum_eV": {"r²SCAN+rVV10": {"highest_filled": -4.49, "lowest_empty": -1.05}, "HSE06-D3(BJ)": {"highest_filled": -5.1, "lowest_empty": -1.12}}, "dipole_e_Å": 0.25}, {"state": "the leaving gas", "is": "a molecule of C₂H₇N", "lengths_Å": {"H146–N170": 1.01}, "stiff_vibrations_per_cm": [1473, 3493], "bonded_neighbours_Å": {"H146": "N170 1.01", "N170": "H146 1.01, C171 1.45, C169 1.45"}, "bader_charges_e": {"H146": 0.4, "N170": -1.14}, "homo_lumo_gap_eV": {"r²SCAN+rVV10": 5.13, "HSE06-D3(BJ)": 5.61}}]}, "structures": {"about": "Positions in Å of the reacting groups and the atoms that hold them, with the vacuum along +z. The slab is periodic in its plane, so two bonded atoms may be printed a cell apart. The minima and saddles are r²SCAN+rVV10's.", "the path's start": "Si88 3.92 4.04 13.02; N94 2.21 3.81 13.18; N133 1.81 1.56 14.57; N142 4.36 4.90 14.43; H146 3.96 4.51 15.27; H148 5.34 5.16 14.54; N151 0.26 4.97 14.49; Zr159 1.08 3.69 15.99; N161 0.59 5.21 17.33; C169 3.69 4.57 17.58; N170 3.01 3.49 16.88; C171 3.77 2.27 17.06; H172 3.17 5.51 17.44; H173 4.73 4.70 17.24; H174 3.74 4.37 18.67; H175 3.22 1.38 16.74; H176 4.74 2.28 16.52; H177 4.02 2.11 18.13; N179 -0.34 2.38 16.77", "the saddle": "Si88 3.94 4.05 13.08; N94 2.20 3.79 13.19; N133 1.90 1.53 14.52; N142 4.26 4.77 14.57; H146 4.12 3.85 15.57; H148 5.15 5.23 14.68; N151 0.36 4.98 14.52; Zr159 1.54 3.74 15.79; N161 1.41 5.16 17.28; C169 4.17 4.03 17.68; N170 3.72 3.21 16.56; C171 4.25 1.86 16.74; H172 3.99 5.08 17.47; H173 5.26 3.90 17.85; H174 3.66 3.77 18.62; H175 4.17 1.25 15.84; H176 5.32 1.88 17.00; H177 3.73 1.32 17.55; N179 0.13 2.58 16.74", "the path's end": "Si88 3.91 4.03 13.06; N94 2.18 3.80 13.07; N133 2.10 1.57 14.47; N142 4.00 4.64 14.64; H146 4.56 2.83 15.89; H148 4.87 4.98 15.03; N151 0.48 4.99 14.56; Zr159 2.04 3.91 15.62; N161 2.25 5.31 17.14; C169 4.72 3.44 17.80; N170 4.09 2.62 16.77; C171 4.25 1.20 17.09; H172 4.66 4.49 17.51; H173 5.77 3.15 17.98; H174 4.17 3.32 18.74; H175 3.88 0.57 16.27; H176 5.30 0.93 17.27; H177 3.67 0.97 17.99; N179 0.69 2.75 16.78"}, "notes_on_the_results": {"doubts": ["The step draws N133 and N142, which are to hold Zr159, from 4.2 to 3.5 Å apart. Its energies include any strain of that, and may be far lower at a closer pair."]}, "run_times": ["search for the lowest product with the learned potential PET-MAD and D3(BJ), 2 runs (186 to 196 atoms): 953 to 1,387 s each on 16 vCPUs (AMD EPYC).", "first guesses at the step's saddles with the learned potential PET-MAD and D3(BJ), 2 runs (186 to 196 atoms): 1,147 to 1,559 s each on 16 vCPUs (AMD EPYC).", "relaxations with a learned potential, and not DFT, 2 runs (176 to 186 atoms): 15 to 77 s each on one shared H100.", "checks of the proposed structures with the learned potential PET-MAD and D3(BJ), 3 runs (186 to 196 atoms): 117 to 401 s each on 8 vCPUs (AMD EPYC).", "search for the step's paths with the learned potential PET-MAD and D3(BJ) (186 atoms): 7,785 s on 16 vCPUs (AMD EPYC).", "searches for saddles and their ends with a learned potential, and not DFT, 3 runs (186 atoms): 18 to 332 s each on one shared H100.", "single points of a molecule or a capped cluster in HSE06-D3(BJ), ωB97M-V, r²SCAN+rVV10, in a triple-zeta basis, in PySCF, 4 runs (28 to 38 atoms): 267 to 556 s each on 16 vCPUs (AMD EPYC, Intel Xeon).", "single points of a molecule or a capped cluster in HSE06-D3(BJ), ωB97M-V, r²SCAN+rVV10, in a triple-zeta basis, in PySCF (10 atoms): 27 s on 8 vCPUs (AMD EPYC)."]}